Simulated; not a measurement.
{"formula": "Mg2ZrN2", "space_group": "P-3m1", "property": "electron–phonon coupling and superconductivity", "method": {"name": "Harmonic phonons and their coupling to the electrons by linear response in r²SCAN, without spin–orbit coupling, and then the isotropic Eliashberg equations, with an assumed μ* of 0.13, the conventional value (arXiv:cond-mat/9604124), which we take at the phonons' root mean square energy", "program": "dft", "known_error": "In our tests on 39 superconductors it gave 0.3 to 5.5 times the measured transition temperature, and typically 1.3 times, on 20 its λ was typically 1.5 times the value inferred from experiment, and a few metals that hardly superconduct, or don't, got transitions of up to 12 K."}, "notes": ["The mesh of phonons stands for a supercell 14 Å wide. The electrons' smearing of 0.4 eV, with which the phonons were calculated, can hide a weak charge-density wave. For the sums over the Fermi surface, the phonons and their coupling were interpolated onto a much denser mesh.", "A transition temperature of zero means that none was found down to 0.1 K.", "Our own script gets the gap at 0 K, which is Δ and not 2Δ, from the isotropic transition by Mitrović's fit, the coherence length from that gap, and the penetration depth from λ and the plasma energy, as means over directions for a crystal without defects."], "caution": "Some of these results are doubtful; see the notes after them.", "structure": {"cell": {"a": 3.19, "c": 7.717}, "sites": [["Mg", "2d", "1/3", "2/3", 0.3278], ["Zr", "1a", 0, 0, 0], ["N", "2d", "1/3", "2/3", 0.8348]], "relaxed_in": "r²SCAN+rVV10", "starting_structure": "a calculated one from the Alexandria database"}, "values": {"electron_phonon_coupling_lambda": 0.34, "lambda_by_the_element_that_moves": {"Mg": 0.11, "Zr": 0.06, "N": 0.17}, "three_lowest_branches_share_of_lambda_percent": 17, "most_strongly_coupled_share_of_the_zone_that_gives_half_of_lambda_percent": 26, "superconducting_temperature_K": 0.13, "superconducting_temperature_at_other_mu_star_K": {"0.10": 0.49, "0.16": 0}, "superconducting_temperature_anisotropic_K": 0.32, "superconducting_temperature_by_mcmillans_formula_K": 0.15, "superconducting_temperature_by_allen_and_dynes_formula_K": 0.15, "superconducting_gap_meV": 0.019, "london_penetration_depth_nm": 57, "coherence_length_nm": 4900, "sommerfeld_coefficient_with_phonon_enhancement_mJ_per_K2_per_mol_of_formula_units": 3.6, "states_of_both_spins_at_fermi_level_per_eV_per_atom": 0.23, "plasma_energy_eV": 4.0, "root_mean_square_fermi_speed_1e6_m_per_s": 0.6, "coupling_weighted_logarithmic_mean_phonon_energy_meV": 38, "coupling_weighted_root_mean_square_phonon_energy_meV": 46, "lambda_times_mean_square_phonon_energy_meV2": 690, "phonon_energy_below_which_half_of_lambda_lies_meV": 44, "highest_phonon_energy_meV": 74}, "ground_state": {"method": "r²SCAN+rVV10", "program": "dft", "energy_above_hull_meV_per_atom": 97, "magnetic_order": "none"}, "notes_on_the_results": {"notes": ["The values aren't for the structure given, but for the one to which it relaxes again in r²SCAN without dispersion forces, where its volume is 0.6% larger.", "The anisotropic transition temperature is from equations that let the gap vary over the Fermi surface, and follow the density of states away from the Fermi level. At a quarter of that temperature, the middle 90% of the states at the Fermi level have gaps of 0.015 to 0.060 meV, a spread of 119% of their mean. With a transition under 1 K, that spread is unsure, and isn't among the values.", "With an eighth of the points on the mesh for the Fermi surface, λ comes out within 1%, and the transition within 0.1 K. The full mesh's density of states is within 3% of the converged one. The phonons' own mesh wasn't refined. At q = (0, 0, 0.5) and q = (0.5, 0, 0.5) in the reciprocal axes of the cell that is given, where a distortion would double the primitive cell, the phonons are merely interpolated, so an instability there could be missed."]}, "run_times": {"this_property": ["r²SCAN single point, 2 runs (5 atoms): 2 s (144 k-points) and 7 s (1,701 k-points) on 4 vCPUs (Intel Xeon 6975P-C).", "r²SCAN relaxation, 2 runs (5 atoms, 5 steps): 10 s (1,701 k-points) and 11 s (576 k-points) on 4 vCPUs (Intel Xeon).", "r²SCAN DFPT electron–phonon coupling with its ground state, Boltzmann resistivity and Eliashberg equations (5 atoms, 288 k-points, 36-point q-mesh, 7,776-point fine k- and q-mesh): 17 min on 16 vCPUs (AMD EPYC).", "Together these used 4.5 vCPU-hours."]}}